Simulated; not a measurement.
{"formula": "Na2YNpTe4", "space_group": "P2/m", "property": "electric field gradients and quadrupole couplings", "method": {"name": "r²SCAN+rVV10", "program": "dft", "known_error": "In our tests on 74 crystals, none a known magnet or with a U, 83 quadrupole couplings lay typically 10% from the measured ones, but small ones can be far off, and in four salts with nearly degenerate d orbitals Fe's Mössbauer splittings were mostly 1.6 to 3 times too large."}, "notes": ["The gradients are for atoms at rest. Vzz is the tensor's principal value of largest size. A coupling is the size of eQVzz/h, for the isotope's tabulated quadrupole moment Q (Stone, IAEA, INDC(NDS)-0833, 2021). A site's number counts its element's sites in the structure's order.", "Spin–orbit coupling is left out, which can move the gradients at and beside Np and Te. In our tests it moved some heavy elements' by next to nothing, and Bi's in Bi₂Se₃ by over half.", "The gradients are those of the magnetic state, whose order, uneven filling of the orbitals or slight distortion can give a site a gradient or an asymmetry that the structure's symmetry forbids. Where it makes a site's atoms differ, the largest is given. An NQR line leaves out the hyperfine field of that order, which would split it.", "The remaining notes are on the crystal's structure and ground state.", "A partly filled 5f shell has several states in r²SCAN, and a calculation can end in one that is up to 0.1 eV per atom above the lowest, with another gap and another ranking of the magnetic orders.", "The ground state's moments on neptunium are the spins alone, without the orbital moments that spin–orbit coupling brings. The real moments on neptunium, and their order, may be quite different, or they may vanish.", "The ground state's two gaps alone don't show whether spin–orbit coupling has inverted the bands.", "With moments on an open 5f shell, the gap in r²SCAN+rVV10 was typically one to two thirds of HSE06's in our tests, both without spin–orbit coupling, which may narrow them.", "With spin–orbit coupling a gap in r²SCAN+rVV10 is usually too narrow, unless the bands are inverted, so it needn't be nearer the real one than the gap without.", "r²SCAN+rVV10 can choose the wrong magnetic order, or give one to a crystal that really has none."], "caution": "The crystal's structure or ground state is in some doubt; see the notes after the results.", "values": {"sites": {"Na1": {"Vzz_1e21_V_per_m2": -0.043, "asymmetry": 0.59, "Vzz_axis": "at 50° to its shortest bond (to Te)", "isotope": "23Na", "quadrupole_coupling_size_MHz": 0.107, "highest_NQR_line_MHz": 0.057}, "Na2": {"Vzz_1e21_V_per_m2": -0.028, "asymmetry": 0.07, "Vzz_axis": "at 45° to its shortest bond (to Te)", "isotope": "23Na", "quadrupole_coupling_size_MHz": 0.071, "highest_NQR_line_MHz": 0.035}, "Y": {"Vzz_1e21_V_per_m2": -0.23, "asymmetry": 0.71}, "Np": {"Vzz_1e21_V_per_m2": null}, "Te1": {"Vzz_1e21_V_per_m2": -3.4, "asymmetry": 0.32}, "Te2": {"Vzz_1e21_V_per_m2": 3.77, "asymmetry": 0.1}}}, "structure": {"cell": {"a": 7.741, "b": 4.455, "c": 7.846, "beta": 109.06}, "sites": [["Na", "1a", 0, 0, 0], ["Na", "1e", 0.5, 0.5, 0], ["Y", "1f", 0, 0.5, 0.5], ["Np", "1g", 0.5, 0, 0.5], ["Te", "2m", 0.2401, 0, 0.7368], ["Te", "2n", 0.2469, 0.5, 0.2596]], "relaxed_in": "r²SCAN+rVV10", "starting_structure": "a calculated one from the Alexandria database"}, "ground_state": {"method": "r²SCAN+rVV10", "program": "dft", "energy_above_hull_meV_per_atom": 2, "magnetic_order": "antiferromagnetic", "kind_of_order_is_decided_in_this_method": false}, "notes_on_the_results": {"notes": ["In 10²¹ V/m², Vzz comes out as −4.24 (asymmetry 0.51) at Np. That isn't given as a value, since the f shell may be partly filled, and this calculation can't be relied on for which of its orbitals are filled.", "The remaining notes are on the crystal's structure and ground state.", "Its orders lie further apart than couplings of spins could put them, mostly by their fillings of the 5f orbitals, so the order is in doubt."]}, "run_times": {"this_property": ["r²SCAN+rVV10 single point with electric field gradients (16 atoms, 72 k-points, spin-polarised): 84 s on 16 vCPUs (Intel Xeon)."]}}